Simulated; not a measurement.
{"formula": "ZnSnP2O7", "space_group": "P-1", "property": "band gap", "method": {"name": "HSE06, without phonons or spin–orbit coupling, but for the values that name the coupling", "program": "dft", "known_error": "In our tests on crystals other than halides to which it gave 4 to 6 eV, HSE06 missed 14 measured band gaps by 0.4 eV on average, nearly always too narrow, and 28 edges of absorption by as much, either way."}, "notes": ["HSE06's band edges were sought on its k-mesh, at points where the ground state's bands lie at or near their edges, and where its own levels pointed to a narrower gap. So a place that symmetry doesn't fix is usually taken from those bands, and is only rough.", "The change that spin–orbit coupling makes to the gap is from HSE06 made self-consistent with it.", "Coordinates of k are in the reciprocal axes of the conventional cell."], "caution": "The crystal's structure or ground state is in some doubt; see the notes after the results.", "values": {"band_gap_eV": 4.47, "gap_type": "indirect", "valence_top_at": "zone-boundary point k = (0.5, 0, 0.5)", "conduction_bottom_at": "near k = (0.25, 0.15, 0.24)", "least_direct_gap_eV": 4.56, "least_direct_gap_at": "near k = (0.31, 0.1, 0.4)", "band_gap_with_spin_orbit_eV": 4.45, "least_direct_gap_with_spin_orbit_eV": 4.55}, "structure": {"cell": {"a": 6.36, "b": 7.093, "c": 7.469, "alpha": 86.88, "beta": 73.12, "gamma": 77.52}, "sites": [["Zn", "2i", 0.0649, 0.2923, 0.4325], ["Sn", "2i", 0.2096, 0.82, 0.9048], ["P", "2i", 0.2242, 0.3762, 0.7829], ["P", "2i", 0.3332, 0.8852, 0.3193], ["O", "2i", 0.0906, 0.2965, 0.9604], ["O", "2i", 0.0845, 0.4422, 0.6424], ["O", "2i", 0.1859, 0.8332, 0.5058], ["O", "2i", 0.3036, 0.7869, 0.1558], ["O", "2i", 0.317, 0.1031, 0.2965], ["O", "2i", 0.3423, 0.5307, 0.8125], ["O", "2i", 0.4123, 0.1993, 0.6741]], "relaxed_in": "r²SCAN", "starting_structure": "a calculated one from the Alexandria database"}, "ground_state": {"method": "r²SCAN", "program": "dft", "energy_above_hull_meV_per_atom": 52, "band_gap_eV": 3.76, "band_gap_with_spin_orbit_eV": 3.74, "magnetic_order": "none"}, "notes_on_the_results": {"notes": ["The remaining notes are on the crystal's structure and ground state.", "Another structure of this formula, one from the Materials Project in space group P2_1/c, lies 20 meV per atom below the crystal."]}, "run_times": {"this_property": ["HSE06 single point with band energies, 2 runs (22 atoms): 15 s (12 k-points, bands at 3 k-points) and 24 s (18 k-points, bands at 8 k-points) on 16 vCPUs (AMD EPYC).", "HSE06+SOC single point with band energies (22 atoms, 12 k-points, bands at 3 k-points): 1.7 min on 16 vCPUs (AMD EPYC).", "Together these used 38 vCPU-minutes."]}}